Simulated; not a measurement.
{"material": "amorphous Si₁O₁.₂₂N₀.₅₂ on monolayer WS₂", "family": "amorphous insulators on monolayer channels", "design": {"channel": "WS2", "host": "Si", "guest": null, "share": 0.2, "nitrogen": 0.3}, "what": "one periodic stack of amorphous Si₁O₁.₂₂N₀.₅₂ and monolayer WS₂, with two interfaces", "formula": "W12H8N26O61S24Si48", "method": "A stack is periodic, with one perfect trigonal prismatic sheet of 12 formula units between the two faces of a film of the insulator. The film was melted and quenched alone by the learned potential PET-MAD, with every mass set to 25 u, and four hydrogens on each face, which extra anions balance (two H₂O in an oxide). Restraints kept it within 21 Å, the anions apart, and each hydrogen on an anion near its face. That potential, with D3's dispersion, laid the sheet on the film and set the stack's height. Then r²SCAN+rVV10 relaxed its atoms for up to about eight steps at Γ, and r²SCAN at one other k-point lined up the sheet and the film's middle by the potentials at their atoms. The insulator's edges are medians over 6 cells of the glass alone, which PET-MAD quenched and r²SCAN relaxed. They are from PBE0 with 1/ε∞ of exact exchange, in one snapshot of PET-MAD's zero-point and 300 K vibrations. The sheet is cut from the 2H crystal, as r²SCAN+rVV10 relaxes that. Its edges are the free sheet's in HSE06, each moved as spin–orbit coupling moves r²SCAN's. The code is our DFT code, but for the crystal, the spin–orbit shifts and the glass's ε∞, which are VASP's. VASP is version 6.6.1, in our patched build r9 for the channel, and its unpatched build for the permittivity. Stacks and cells of the glass are tested by their structures, with limits of our own, and those that fail are left out of the means. A stack fails if its film flew apart in the melt, if its film is polarised, if it holds a molecule of N₂, or if it partly crystallised. A cell of the glass fails for either of the last two reasons, and also counts as partly crystallised if neighbouring cations' bond-order vectors q₆ overlap by over 0.5 on average. One with a bond between two anions is also run in r²SCAN on 2×2×2 k-points, and fails unless it has a gap of at least 0.5 eV there. Any that fail several tests are counted under only one. The method's own check against measurements was made without these tests. A film counts as polarised if its ions' formal charges, such as −2 for O, add up to a dipole of over 15 e Å, or if its potential varies by over 1 eV with depth. That potential is r²SCAN's at the atoms, less the bulk glass's, averaged over each of six layers 3 Å deep, and without the part that the two surfaces share in the median of this design's films. In 1 of the 6 cells of the glass that count, the conduction edge passes over a different number of empty levels in the snapshot than at rest, so its shift with the vibrations is partly a change of level.", "check_against_measurements": {"summary": "This method failed its check, against 20 barriers for holes by photoemission on MoS₂ and WS₂ of one or more layers. A change of insulator was 1.31 eV off (root mean square), where 0.5 was allowed and predicting no change gives 1.28. The values were 1.0 eV off, and the worst, one each of TiO₂ and ZnO, 2.5 eV. Three changes of channel on silica were 0.95 eV off, against 0.57. Six conduction edges by internal photoemission were from 0.4 eV too low to 1.4 eV too high. These figures are from before hydrogen was tethered to the anions in the melt. The channel's gap, which the barrier for electrons subtracts, is unchecked, as are the density, the permittivity and the bonds.", "properties": {}}, "caveats": ["A stack has a gap if r²SCAN gives it over 0.3 eV at its one k-point. The others are averaged in, and the mean is unsound if they are the majority.", "By our own rule, a cell is partly crystallised if its cations' strongest Bragg peak is over half a perfect crystal's. Glassy ones have 0.15 to 0.4 of it, and some lie between.", "The hybrid's gaps of these glasses can miss those of real films by about 2 eV either way. Silica's is 9.9 eV against a measured 8.9 (Afanas'ev and Stesmans, 2000).", "The quick quench leaves defects in some films, such as molecules of water, or silicon with under four anions."], "caution": "Some of these results are doubtful; see the notes after them.", "against_photoemission": "This very pair wasn't compared. In the check's SiO₂ on monolayer WS₂, the barrier for holes is 0.97 eV above one group's measured value. In the check's SiO₂ on multilayer WS₂, the insulator's conduction edge over the channel's valence edge is 0.59 eV above one group's measured value, and the barrier for holes is 0.85 eV above one group's measured value. Nitrogen moves the valence edge, and this design may miss by another amount.", "this_stack": {"electron_barrier_ev": 2.559, "hole_barrier_ev": 1.925, "r2scan_gap_at_one_k_point_ev": 2.475}, "mean_of_all_stacks": {"electron_barrier_ev": 2.735, "hole_barrier_ev": 1.751, "percent_with_a_gap": 66.667}, "stacks_in_the_mean": "3 of 16", "partly_crystallised": false, "strongest_bragg_peak_of_the_cations": 0.182, "closest_pair_across_without_hydrogen": {"atoms": "S–O", "angstrom": 2.97}, "hydrogens_on_no_anion": 0, "oxygens_with_two_or_more_hydrogens": 0, "silicons_with_under_four_anions": 5, "quench_ps": 13.8, "structure_from_learned_potential": {"lattice_angstrom": [[10.97, 0.0, 0.0], [-5.485, 9.5, 0.0], [0.0, 0.0, 27.388]], "sites_fractional": [["W", 0.1778, 0.6802, 0.0537], ["S", 0.8432, 0.3462, 0.9957], ["S", 0.8449, 0.3481, 0.1098], ["W", 0.3448, 0.0143, 0.0536], ["S", 0.0126, 0.6804, 0.9957], ["S", 0.0104, 0.6806, 0.1098], ["W", 0.1775, 0.1803, 0.0525], ["S", 0.8435, 0.8464, 0.9957], ["S", 0.8451, 0.8475, 0.11], ["W", 0.3441, 0.5133, 0.0535], ["S", 0.0102, 0.1797, 0.9955], ["S", 0.0103, 0.1814, 0.1087], ["W", 0.5112, 0.8468, 0.0544], ["S", 0.1789, 0.5148, 0.9962], ["S", 0.1765, 0.5129, 0.1103], ["W", 0.5108, 0.3473, 0.0531], ["S", 0.1787, 0.0133, 0.9959], ["S", 0.1772, 0.013, 0.1091], ["W", 0.6776, 0.6801, 0.0533], ["S", 0.3446, 0.3477, 0.9959], ["S", 0.3431, 0.3457, 0.1102], ["W", 0.8439, 0.013, 0.0529], ["S", 0.5106, 0.6811, 0.9968], ["S", 0.5112, 0.6799, 0.1109], ["W", 0.6775, 0.1809, 0.0534], ["S", 0.3465, 0.8485, 0.9979], ["S", 0.3436, 0.8475, 0.111], ["W", 0.8445, 0.5138, 0.0526], ["S", 0.5108, 0.1801, 0.9963], ["S", 0.5107, 0.1811, 0.1103], ["W", 0.0104, 0.8464, 0.0525], ["S", 0.6774, 0.5139, 0.9959], ["S", 0.6783, 0.5137, 0.1101], ["W", 0.0109, 0.3476, 0.0525], ["S", 0.6757, 0.0129, 0.9967], ["S", 0.6786, 0.0151, 0.1106], ["O", 0.2781, 0.7494, 0.7284], ["Si", 0.0036, 0.577, 0.2797], ["O", 0.0507, 0.6455, 0.2262], ["O", 0.2503, 0.7408, 0.9024], ["Si", 0.1058, 0.6111, 0.5501], ["O", 0.6085, 0.0291, 0.5393], ["Si", 0.3187, 0.4445, 0.7179], ["N", 0.5425, 0.7774, 0.7476], ["O", 0.0903, 0.1392, 0.5465], ["Si", 0.8369, 0.1982, 0.7612], ["O", 0.7546, 0.0935, 0.273], ["O", 0.9645, 0.9063, 0.597], ["O", 0.2036, 0.7259, 0.5071], ["O", 0.0451, 0.9454, 0.3652], ["Si", 0.6081, 0.661, 0.7482], ["Si", 0.0887, 0.3678, 0.4985], ["Si", 0.9066, 0.0723, 0.4445], ["O", 0.6742, 0.9664, 0.6704], ["Si", 0.5181, 0.6526, 0.5492], ["Si", 0.2219, 0.7207, 0.8445], ["N", 0.17, 0.3307, 0.8514], ["Si", 0.7411, 0.9531, 0.2987], ["Si", 0.552, 0.6292, 0.3051], ["Si", 0.6809, 0.9509, 0.51], ["O", 0.9578, 0.8544, 0.7866], ["O", 0.0178, 0.6845, 0.5738], ["O", 0.8202, 0.9864, 0.5402], ["O", 0.5907, 0.1986, 0.3051], ["Si", 0.6608, 0.0323, 0.3967], ["O", 0.2991, 0.9413, 0.4448], ["Si", 0.453, 0.1165, 0.743], ["O", 0.4934, 0.994, 0.7485], ["O", 0.9699, 0.1304, 0.3907], ["Si", 0.6238, 0.5404, 0.399], ["Si", 0.6953, 0.9019, 0.7203], ["Si", 0.0141, 0.8221, 0.8365], ["Si", 0.6134, 0.2595, 0.3613], ["Si", 0.9313, 0.8395, 0.728], ["O", 0.1096, 0.5156, 0.2967], ["O", 0.1411, 0.1298, 0.7862], ["N", 0.4755, 0.423, 0.4292], ["O", 0.5931, 0.6419, 0.3634], ["O", 0.7989, 0.2272, 0.702], ["O", 0.238, 0.2138, 0.3844], ["O", 0.2728, 0.4008, 0.5966], ["Si", 0.1952, 0.5808, 0.7198], ["N", 0.5001, 0.504, 0.7205], ["N", 0.9958, 0.2763, 0.7872], ["O", 0.8778, 0.6759, 0.8553], ["O", 0.0713, 0.9353, 0.8802], ["Si", 0.3052, 0.5585, 0.6159], ["O", 0.3364, 0.2044, 0.5722], ["Si", 0.0871, 0.1119, 0.3617], ["O", 0.7895, 0.0342, 0.7569], ["O", 0.9247, 0.9366, 0.4537], ["O", 0.1082, 0.9299, 0.2761], ["O", 0.4905, 0.942, 0.389], ["O", 0.9571, 0.7139, 0.7094], ["N", 0.4723, 0.6781, 0.6019], ["Si", 0.2207, 0.1169, 0.529], ["N", 0.9674, 0.6768, 0.322], ["Si", 0.6359, 0.1358, 0.2595], ["O", 0.0421, 0.9925, 0.7049], ["Si", 0.4694, 0.8228, 0.2513], ["Si", 0.8931, 0.5489, 0.7198], ["O", 0.6673, 0.4166, 0.849], ["Si", 0.3853, 0.4014, 0.4828], ["O", 0.6779, 0.2376, 0.2128], ["O", 0.0935, 0.1552, 0.305], ["O", 0.1427, 0.7985, 0.8226], ["N", 0.9303, 0.135, 0.6246], ["N", 0.5907, 0.7995, 0.2807], ["N", 0.7598, 0.7889, 0.7179], ["O", 0.2864, 0.044, 0.7355], ["Si", 0.9983, 0.8164, 0.5577], ["N", 0.7822, 0.4902, 0.7701], ["Si", 0.6995, 0.2887, 0.6707], ["Si", 0.7502, 0.57, 0.8206], ["Si", 0.8876, 0.774, 0.4619], ["Si", 0.1859, 0.1135, 0.7309], ["N", 0.0669, 0.0852, 0.209], ["N", 0.3071, 0.2177, 0.4788], ["Si", 0.1742, 0.8407, 0.4809], ["Si", 0.1391, 0.4294, 0.8106], ["Si", 0.6692, 0.3299, 0.8006], ["O", 0.9907, 0.2159, 0.4761], ["N", 0.6969, 0.1946, 0.6206], ["O", 0.6071, 0.2806, 0.5356], ["N", 0.7284, 0.015, 0.4512], ["N", 0.3793, 0.5196, 0.2974], ["Si", 0.4008, 0.37, 0.5845], ["Si", 0.4692, 0.3536, 0.6881], ["Si", 0.0353, 0.0259, 0.2659], ["O", 0.7088, 0.1983, 0.3865], ["Si", 0.2698, 0.5658, 0.2776], ["O", 0.8329, 0.4585, 0.2784], ["O", 0.6514, 0.6329, 0.8029], ["O", 0.5039, 0.3991, 0.631], ["O", 0.1989, 0.6096, 0.5959], ["N", 0.2521, 0.5018, 0.7637], ["O", 0.7521, 0.6531, 0.4335], ["O", 0.7991, 0.4569, 0.6727], ["Si", 0.6381, 0.1777, 0.562], ["O", 0.8633, 0.7472, 0.5201], ["O", 0.0266, 0.5219, 0.723], ["O", 0.118, 0.5536, 0.8329], ["N", 0.0221, 0.4498, 0.5253], ["N", 0.4502, 0.1653, 0.3899], ["N", 0.152, 0.9377, 0.5258], ["Si", 0.0569, 0.1814, 0.8203], ["Si", 0.9502, 0.0454, 0.5805], ["N", 0.2639, 0.5242, 0.6761], ["O", 0.028, 0.7644, 0.4487], ["Si", 0.421, 0.825, 0.7613], ["N", 0.4828, 0.4864, 0.5338], ["Si", 0.7878, 0.117, 0.6466], ["Si", 0.7823, 0.5504, 0.3133], ["N", 0.5409, 0.2432, 0.6973], ["O", 0.8687, 0.9311, 0.282], ["O", 0.2521, 0.4341, 0.4825], ["Si", 0.3682, 0.2425, 0.4189], ["O", 0.6798, 0.598, 0.285], ["O", 0.3745, 0.7907, 0.8183], ["N", 0.6805, 0.4433, 0.3623], ["O", 0.2465, 0.8902, 0.3496], ["N", 0.3144, 0.696, 0.2375], ["O", 0.5847, 0.7769, 0.5089], ["O", 0.5023, 0.9808, 0.243], ["O", 0.7382, 0.2303, 0.7965], ["O", 0.9318, 0.0556, 0.8527], ["Si", 0.0892, 0.8544, 0.3296], ["O", 0.7217, 0.9687, 0.3561], ["Si", 0.3667, 0.9817, 0.3911], ["O", 0.5033, 0.2208, 0.7903], ["N", 0.289, 0.2751, 0.7045], ["H", 0.0948, 0.0391, 0.183], ["H", 0.1519, 0.6835, 0.2199], ["H", 0.734, 0.3362, 0.2215], ["H", 0.0388, 0.1523, 0.195], ["H", 0.8618, 0.0765, 0.8646], ["H", 0.2576, 0.3534, 0.8701], ["H", 0.0097, 0.9714, 0.8888], ["H", 0.1702, 0.71, 0.9237]]}, "structure_after_r2scan": {"lattice_angstrom": [[10.97, 0.0, 0.0], [-5.485, 9.5, 0.0], [0.0, 0.0, 27.388]], "sites_fractional": [["W", 0.2074, 0.7399, 0.0485], ["S", 0.8735, 0.4064, 0.991], ["S", 0.8734, 0.4067, 0.1059], ["W", 0.3745, 0.0735, 0.0484], ["S", 0.0403, 0.7394, 0.9913], ["S", 0.0403, 0.7402, 0.1056], ["W", 0.207, 0.24, 0.0482], ["S", 0.8733, 0.9061, 0.9907], ["S", 0.8727, 0.9054, 0.1054], ["W", 0.3731, 0.5729, 0.0485], ["S", 0.04, 0.2399, 0.9911], ["S", 0.0401, 0.2399, 0.1055], ["W", 0.5406, 0.9065, 0.0488], ["S", 0.2068, 0.5729, 0.9911], ["S", 0.2067, 0.5731, 0.106], ["W", 0.5402, 0.4064, 0.0482], ["S", 0.2075, 0.0734, 0.9909], ["S", 0.2075, 0.073, 0.105], ["W", 0.7066, 0.7393, 0.0481], ["S", 0.3734, 0.4068, 0.9909], ["S", 0.3736, 0.4062, 0.1056], ["W", 0.8733, 0.0726, 0.0483], ["S", 0.5397, 0.7397, 0.9912], ["S", 0.5402, 0.7393, 0.1059], ["W", 0.707, 0.2399, 0.0485], ["S", 0.3751, 0.9073, 0.9917], ["S", 0.3739, 0.9065, 0.1061], ["W", 0.8733, 0.5729, 0.0484], ["S", 0.5406, 0.2397, 0.9909], ["S", 0.5405, 0.2404, 0.1056], ["W", 0.0399, 0.9064, 0.0482], ["S", 0.7068, 0.5728, 0.9908], ["S", 0.7067, 0.5729, 0.1056], ["W", 0.0401, 0.4068, 0.0485], ["S", 0.7067, 0.0729, 0.9912], ["S", 0.7075, 0.0734, 0.1059], ["O", 0.2688, 0.7312, 0.7287], ["Si", 0.9924, 0.5584, 0.2799], ["O", 0.0357, 0.621, 0.2255], ["O", 0.2283, 0.7628, 0.9002], ["Si", 0.0974, 0.5945, 0.5508], ["O", 0.6025, 0.0146, 0.5406], ["Si", 0.3076, 0.4259, 0.7192], ["N", 0.5338, 0.7628, 0.7489], ["O", 0.0822, 0.1224, 0.5483], ["Si", 0.8323, 0.1835, 0.7643], ["O", 0.7467, 0.0801, 0.2739], ["O", 0.9561, 0.8891, 0.5984], ["O", 0.1962, 0.7097, 0.508], ["O", 0.0336, 0.9271, 0.3655], ["Si", 0.5972, 0.6453, 0.7489], ["Si", 0.0805, 0.353, 0.4993], ["Si", 0.9002, 0.0569, 0.4455], ["O", 0.6659, 0.952, 0.6726], ["Si", 0.5107, 0.6379, 0.5509], ["Si", 0.2114, 0.7085, 0.8448], ["N", 0.1727, 0.3108, 0.8531], ["Si", 0.7333, 0.9394, 0.2994], ["Si", 0.5431, 0.6148, 0.3065], ["Si", 0.675, 0.9364, 0.5114], ["O", 0.9457, 0.8396, 0.7875], ["O", 0.0101, 0.6687, 0.5744], ["O", 0.8133, 0.9718, 0.5419], ["O", 0.5834, 0.1854, 0.3066], ["Si", 0.6549, 0.0183, 0.3975], ["O", 0.2914, 0.9244, 0.4455], ["Si", 0.445, 0.0997, 0.7437], ["O", 0.486, 0.9779, 0.7486], ["O", 0.9636, 0.1156, 0.3917], ["Si", 0.6151, 0.5257, 0.4002], ["Si", 0.6877, 0.8873, 0.7224], ["Si", 0.0012, 0.795, 0.8345], ["Si", 0.6072, 0.2455, 0.3629], ["Si", 0.9211, 0.8228, 0.7287], ["O", 0.096, 0.4948, 0.297], ["O", 0.1333, 0.1105, 0.7865], ["N", 0.4669, 0.4075, 0.4305], ["O", 0.5831, 0.6267, 0.3649], ["O", 0.794, 0.2126, 0.7045], ["O", 0.2297, 0.1941, 0.3852], ["O", 0.2654, 0.3843, 0.5986], ["Si", 0.1845, 0.562, 0.7218], ["N", 0.4895, 0.4878, 0.7212], ["N", 0.989, 0.2593, 0.793], ["O", 0.8606, 0.6594, 0.8564], ["O", 0.0821, 0.9055, 0.8784], ["Si", 0.2956, 0.5415, 0.6174], ["O", 0.3283, 0.1883, 0.5735], ["Si", 0.0785, 0.0944, 0.3623], ["O", 0.7852, 0.0196, 0.7588], ["O", 0.9191, 0.9218, 0.455], ["O", 0.102, 0.9158, 0.2767], ["O", 0.4845, 0.9277, 0.389], ["O", 0.9477, 0.6969, 0.7111], ["N", 0.4623, 0.6626, 0.6033], ["Si", 0.2122, 0.1008, 0.5303], ["N", 0.9601, 0.6616, 0.322], ["Si", 0.6277, 0.1227, 0.2609], ["O", 0.0334, 0.9745, 0.7052], ["Si", 0.4575, 0.8096, 0.2555], ["Si", 0.8841, 0.5325, 0.7222], ["O", 0.6533, 0.3977, 0.8503], ["Si", 0.377, 0.3859, 0.4842], ["O", 0.6682, 0.2219, 0.2135], ["O", 0.0854, 0.1374, 0.3056], ["O", 0.1113, 0.7507, 0.8145], ["N", 0.9242, 0.1181, 0.6273], ["N", 0.5811, 0.7857, 0.283], ["N", 0.7499, 0.7726, 0.719], ["O", 0.2783, 0.0258, 0.7357], ["Si", 0.9899, 0.8004, 0.5588], ["N", 0.7703, 0.4731, 0.7717], ["Si", 0.6938, 0.2735, 0.6727], ["Si", 0.7342, 0.5509, 0.8219], ["Si", 0.8798, 0.7583, 0.4631], ["Si", 0.1775, 0.0949, 0.7313], ["N", 0.0503, 0.0609, 0.2073], ["N", 0.2987, 0.2023, 0.4801], ["Si", 0.1665, 0.8244, 0.4818], ["Si", 0.1387, 0.4127, 0.8151], ["Si", 0.6585, 0.312, 0.802], ["O", 0.9851, 0.2, 0.4772], ["N", 0.6923, 0.18, 0.6226], ["O", 0.6021, 0.2667, 0.5386], ["N", 0.7219, 0.9996, 0.4522], ["N", 0.3705, 0.5038, 0.2982], ["Si", 0.393, 0.3539, 0.5859], ["Si", 0.4615, 0.3381, 0.6893], ["Si", 0.0265, 0.0091, 0.2657], ["O", 0.7035, 0.1846, 0.3875], ["Si", 0.2589, 0.5497, 0.2803], ["O", 0.8213, 0.4419, 0.2794], ["O", 0.6361, 0.614, 0.8039], ["O", 0.497, 0.3834, 0.6322], ["O", 0.1893, 0.5915, 0.5966], ["N", 0.2411, 0.4828, 0.7653], ["O", 0.7438, 0.6399, 0.4342], ["O", 0.7934, 0.4414, 0.6745], ["Si", 0.6335, 0.1628, 0.564], ["O", 0.8546, 0.7314, 0.5213], ["O", 0.0164, 0.5041, 0.7275], ["O", 0.1314, 0.5377, 0.8434], ["N", 0.0118, 0.4336, 0.5257], ["N", 0.4443, 0.1505, 0.3917], ["N", 0.1438, 0.9216, 0.5267], ["Si", 0.0542, 0.163, 0.8229], ["Si", 0.9429, 0.0293, 0.5826], ["N", 0.2517, 0.5054, 0.6775], ["O", 0.0195, 0.7475, 0.45], ["Si", 0.4113, 0.8091, 0.7617], ["N", 0.4738, 0.4708, 0.5354], ["Si", 0.7817, 0.1016, 0.649], ["Si", 0.7736, 0.5357, 0.3144], ["N", 0.5349, 0.2286, 0.699], ["O", 0.8594, 0.9176, 0.2803], ["O", 0.2446, 0.4196, 0.4839], ["Si", 0.3601, 0.2265, 0.4202], ["O", 0.672, 0.585, 0.2865], ["O", 0.3642, 0.7792, 0.8187], ["N", 0.672, 0.429, 0.3635], ["O", 0.2396, 0.8764, 0.3504], ["N", 0.3019, 0.6836, 0.242], ["O", 0.5783, 0.7622, 0.5106], ["O", 0.493, 0.9674, 0.2456], ["O", 0.7303, 0.215, 0.798], ["O", 0.9384, 0.0345, 0.8568], ["Si", 0.082, 0.8392, 0.33], ["O", 0.7178, 0.9557, 0.3571], ["Si", 0.3602, 0.9672, 0.3919], ["O", 0.4929, 0.2007, 0.7918], ["N", 0.2809, 0.2574, 0.7054], ["H", 0.1446, 0.0927, 0.1916], ["H", 0.1379, 0.6651, 0.2201], ["H", 0.7229, 0.321, 0.2215], ["H", 0.0066, 0.1167, 0.1946], ["H", 0.8768, 0.0564, 0.8751], ["H", 0.2613, 0.334, 0.8713], ["H", 0.0311, 0.9505, 0.8902], ["H", 0.1992, 0.8321, 0.9058]]}, "definitions": "The barrier for holes is the channel's valence edge less the insulator's, and that for electrons is the insulator's conduction edge less the channel's. By our own rule, the glass's valence edge passes over one filled level for every 20 anions, which in oxides usually puts it 0.2 to 0.7 eV under the highest, and with nitrogen can put it further. Its conduction edge passes over up to as many empty levels that are spread over fewer than ten atoms.", "notes_on_the_results": {"caveats": ["The barriers rest on the dipoles of the film's faces, which the potential and the assumed amount of hydrogen set, and the standard errors leave that out. The potential feels no long-range field, and nothing keeps a film unpolarised. So a stack's barriers are for the film's middle, between faces whose own can differ by up to 1 eV in the stacks that count. An insulator that is grown on a sheet may meet it quite differently, and its screening of the sheet's gap isn't included."]}, "run_times": ["r²SCAN and HSE06 on the channel in our DFT code, 2 runs (3 to 12 atoms): 22 to 28 s each on 16 vCPUs (AMD EPYC, Intel Xeon).", "melt, quench and vibrations of the glass with PET-MAD, 6 runs (118 atoms): 2,823 to 2,901 s each on 4 vCPUs (AMD EPYC).", "r²SCAN relaxation of the glass in our DFT code, 6 runs (118 atoms): 81 to 374 s each on 16 vCPUs (AMD EPYC, Intel Xeon).", "levels of the glass in our DFT code, once with HSE06 and twice with dielectric-dependent PBE0, 6 runs (118 atoms): 159 to 203 s each on 16 vCPUs (AMD EPYC).", "melt and quench of the film with PET-MAD, 16 runs (143 atoms): 2,606 to 3,207 s each on 4 vCPUs (AMD EPYC).", "relaxation of the sheet on the film with PET-MAD and D3, 16 runs (179 atoms): 209 to 434 s each on 4 vCPUs (Intel Xeon).", "r²SCAN+rVV10 relaxation of the stack in our DFT code, 16 runs (179 atoms): 82 to 171 s each on 16 vCPUs (AMD EPYC)."]}